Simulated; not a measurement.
{"formula": "NaCdVCl6", "space_group": "P-31c", "property": "magnetic ground state among collinear orders", "method": {"name": "r²SCAN+U+rVV10 (U = 1 eV on V)", "program": "dft", "known_error": "On oxides and halides with a U in our tests, it told rightly whether a magnet has a net moment or is an antiferromagnet in 158 of 184, missed measured ordered moments by 0.3 μB on average, and gave an order to 10 of 11 that really have none. Its competing phases and elements may have used any of our builds. Put on one zero, their energies agreed within 0.13 meV per atom in nine of ten, but about one magnetic run in fifty ended in another state."}, "notes": ["The moments are spins alone, and a site's is that within a sphere whose radius is about 0.4 of its atom's shortest bond.", "In our tests on five chlorides and bromides, the gap in r²SCAN with a U was up to 1.5 eV too narrow."], "caution": "Some of these results are doubtful; see the notes after them.", "structure": {"cell": {"a": 6.468, "c": 11.779}, "sites": [["Na", "2b", 0, 0, 0], ["Cd", "2c", "1/3", "2/3", 0.25], ["V", "2d", "2/3", "1/3", 0.25], ["Cl", "12i", 0.0267, 0.3681, 0.6326]], "relaxed_in": "r²SCAN+U+rVV10 (U = 1 eV on V)", "starting_structure": "a calculated one from the Alexandria database"}, "values": {"magnetic_order": "antiferromagnetic", "kind_of_order_is_decided_in_this_method": false, "net_moment_μB_per_formula_unit": 0.0, "site_moments_μB": {"V": [1.76, -1.76]}, "list_of_orders": [{"order": "the ground state's order (spins opposed in 2/3 of the V–V pairs at 6.47 Å and 1/3 at 6.97 Å)", "energy_meV_per_magnetic_atom": -0.4}, {"order": "spins opposed in 2/3 of the V–V pairs at 6.47 Å and half at 6.97 Å", "energy_meV_per_magnetic_atom": -0.3}, {"order": "spins opposed in 2/3 of the V–V pairs at 6.47 Å and 2/3 at 6.97 Å", "energy_meV_per_magnetic_atom": -0.2}, {"order": "parallel spins", "energy_meV_per_magnetic_atom": 0}]}, "ground_state": {"method": "r²SCAN+U+rVV10", "program": "dft", "energy_above_hull_meV_per_atom": 7}, "notes_on_the_results": {"notes": ["By their coarse meshes of k-points, the list's energies can be several meV off.", "The lowest orders that were compared lie within 1 meV per magnetic atom of each other, so in this method the crystal would order only below about 10 K, if at all, unless other pairs of spins couple more strongly.", "The magnetic order is undecided, since the lowest states are too close to rank with confidence. One of them has a net moment of 2.0 μB per formula unit, and the values are for another. Spins are opposed in 2/3 of the V–V pairs at 6.47 Å and in 1/3 at 6.97 Å. The spins form (100) layers 1.9 to 3.7 Å apart, two up and two down. With its spins parallel, the net moment is 2.00 μB per formula unit, which counts the spin outside the spheres too.", "This is the lowest state found from seven collinear starts. The list's distances and energies, per V, are from rougher runs with fewer k-points, on the structure relaxed from parallel spins. With the full k-points, and relaxed only where that promised a gain, this state lies 0.4 meV per V below parallel spins. Relaxing this order promised next to no gain, so its structure is the one to which the parallel start relaxed. The gap depends on the order: in r²SCAN+U+rVV10 and on the same k-points, another state, with a net moment of 2.0 μB per formula unit, has a gap that is 0.19 eV narrower. The list leaves out further states, from +0.3 up.", "The electrons with a U may settle in several states, and this is the lowest that a search found in this cell."]}}